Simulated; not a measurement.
{"material": "amorphous SiO₂/largely crystalline HfO₂ with an oxide layer of Y, at 10.9×10¹⁴ cations/cm²", "family": "thinner and thicker dipole layers between amorphous silica and largely crystalline hafnia", "design": {"dopant": "Y", "codopant": null, "share": 50, "cations": 12}, "added_cations_1e14_per_cm2": {"Y": 10.88}, "method": "Learned potentials made this structure. NEP89 quenched the two films, and PET-MAD relaxed them, and then, with every mass set to 25 u, melted the middle of the stack at 5000 K, held it at 3200 K for 4.5 ps, cooled it to 1400 K in 9 ps and then to 100 K, and relaxed it. r²SCAN at 500 eV (PAW, Γ point, dipole correction) then relaxed it for up to 12 steps, towards 0.12 eV/Å. Atoms tagged 0 stayed where the potentials put them, and those tagged 2 moved as one body. The undoped stacks' and crystalline oxides' values were calculated beforehand in the DFT code, with the same PAW files. A threshold shift is the vacuum step of a blank, which is the same stack with a layer of HfO₂, less this stack's. The blank's layer has as many cations as this one. What HSE06 adds to the blank is taken from a blank with eight. No cell was tested for whether bonds still join the silica to the hafnia.", "check_against_measurements": "At this dose the method failed its check. With La, Al and Y, mean shifts from the blank were 0.37 V off, where predicting no shift gives 0.29, though the three came out in the measured order. From the stack with no layer, which wasn't the check's zero, they were 0.20 V off. The measured values were interpolated or scaled from other doses, and the other elements and quantities are unchecked at this one. Measured with Y alone, in other stacks: −0.14 V for 0.1 nm of its oxide, and −0.22 V for 0.7 nm (Zheng et al., IEEE Transactions on Electron Devices, 2022).", "limits": "There is no silicon channel, gate metal or fixed charge, and the layer was put at the interface by hand. The potentials have no explicit long-range electrostatics. PET-MAD's energies favour large dipoles more than r²SCAN's do, so it probably exaggerates differences between layers. The slab's free faces can set its gap. The melt's height is fixed by an assumed volume for each oxide, which the added thickness mostly repeats.", "note": "This is one small glass. Its step scatters from glass to glass by 0.6 to 1.2 V, depending on the layer, so only the mean of many is a prediction. A state's shares are as the DFT code divides it among the atoms, and another division would give other shares.", "zero_of_the_shifts": "The blank only adds HfO₂ to HfO₂, which should shift nothing, yet its vacuum step lies 0.41 ± 0.05 V from that of the stack with no layer, for an unknown cause. So the zero of these shifts is unsure by about that much, and those from the blank were mostly more negative than the measured ones.", "threshold_shift_of_all_cells_V": {"mean": -0.667, "standard_error": 0.079, "cells": 128, "mean_from_the_stack_with_no_layer": -0.257}, "r2SCAN": {"vacuum_step_hafnia_less_silica_eV": -1.382, "slab_gap_eV": 3.964, "highest_filled_state_shares": {"O": 0.94, "Si": 0.0, "Hf": 0.03, "Y": 0.02}, "lowest_empty_state_shares": {"O": 0.39, "Si": 0.0, "Hf": 0.61, "Y": 0.0}, "threshold_shift_V": -0.332, "largest_force_left_eV_per_angstrom": 0.077, "dopants": {"Y": {"effective_coordination_number": 5.04, "oxygen_bond_angstrom": 2.24, "share_of_its_oxygens_on_Si": 0.42, "share_of_its_oxygens_on_Hf": 0.39}}, "Si_O_Si_bridges": 42, "oxygens_on_one_Si": 12, "O_O_bonds": 0}, "structure_from_the_learned_potentials": {"cell_angstrom": [10.5, 10.5, 30.0], "elements": "O Si Si O O Si Si O O Si O O O O O O Si Si O O O O O Si O O O O O Si O O Si Si Si O O O O O Si O Si O O Si O Si O O O O O O Si Si Si O Si O Si O O O O O Si Si Si O O O O O O O Hf O O Hf Hf O Hf O Hf O O Hf O O O Hf O O Hf O Hf O O Hf O O O O Hf O O O Hf Hf O O O Hf O Hf O Hf O O O Hf O Hf O Hf O O O Hf O O Hf O O Hf O Hf O O O Hf O O Y Y Y O O O O O Y O O Y O Y O O O Y O Y O Y O Y O O Y Y O O", "tags": "011101101001001000001100111100000101100011010011010001100011010011011000122121121211212112122221111211222212211222212111211221121211122122112122111111111111111111111111111111", "positions_angstrom": [[3.617, 1.126, 7.135], [0.054, 1.213, 11.525], [4.495, 2.925, 15.971], [8.119, 0.254, 10.126], [2.63, 7.328, 5.308], [6.816, 5.664, 11.431], [2.644, 2.266, 11.145], [6.095, 4.151, 5.545], [7.732, 9.158, 12.359], [1.507, 3.139, 5.931], [9.418, 0.23, 5.762], [2.108, 8.116, 9.902], [2.141, 4.634, 5.692], [0.182, 6.115, 5.754], [6.1, 2.785, 9.901], [10.441, 2.784, 5.599], [6.279, 2.517, 5.735], [1.749, 6.162, 6.084], [7.219, 9.412, 6.614], [8.988, 1.961, 7.685], [4.175, 2.496, 11.778], [6.714, 1.886, 12.442], [2.459, 2.173, 5.034], [8.832, 9.543, 6.715], [8.292, 5.486, 10.758], [3.337, 6.574, 12.059], [4.522, 8.469, 10.775], [2.539, 8.932, 12.486], [9.32, 8.074, 6.318], [2.61, 7.685, 8.404], [4.846, 8.746, 6.075], [6.202, 2.205, 7.334], [6.778, 5.261, 6.536], [7.937, 7.792, 13.241], [9.443, 6.507, 6.69], [10.343, 1.448, 9.896], [6.022, 2.887, 15.474], [1.699, 2.822, 7.526], [9.465, 6.393, 8.322], [7.808, 2.2, 5.284], [8.656, 9.513, 11.051], [5.928, 6.277, 10.266], [3.26, 8.761, 5.851], [8.931, 8.082, 10.328], [5.09, 1.649, 5.019], [9.194, 1.832, 6.06], [2.862, 1.702, 9.642], [3.021, 7.977, 11.283], [9.324, 9.931, 8.213], [0.218, 6.056, 10.748], [3.969, 6.852, 8.717], [2.619, 8.9, 7.329], [6.53, 4.688, 8.035], [10.04, 10.127, 11.788], [5.804, 2.756, 11.507], [3.077, 2.262, 8.162], [6.088, 8.315, 6.981], [6.265, 6.781, 6.491], [9.425, 6.526, 9.979], [1.662, 1.146, 11.825], [3.602, 1.123, 5.504], [6.001, 4.356, 11.983], [8.343, 5.433, 6.191], [1.749, 6.509, 7.692], [4.08, 5.776, 14.904], [7.627, 8.034, 14.808], [5.746, 3.326, 8.412], [9.16, 0.873, 8.945], [5.13, 7.49, 9.643], [5.972, 8.356, 8.614], [3.092, 10.142, 5.001], [4.138, 3.494, 8.262], [1.456, 2.934, 17.131], [0.243, 7.94, 22.975], [0.292, 9.691, 24.93], [9.672, 1.759, 19.002], [1.658, 9.689, 23.455], [3.713, 8.241, 20.068], [7.183, 0.996, 19.641], [6.906, 2.682, 23.474], [0.03, 8.157, 20.864], [5.495, 0.937, 22.985], [7.685, 6.055, 19.179], [4.324, 2.779, 20.164], [9.498, 4.433, 24.566], [2.777, 6.525, 17.588], [8.35, 9.687, 24.995], [0.406, 4.326, 20.842], [1.469, 2.671, 21.378], [8.018, 4.432, 23.187], [3.991, 6.005, 21.37], [6.906, 6.183, 23.473], [3.093, 9.687, 24.99], [8.352, 6.186, 24.995], [1.657, 2.688, 23.452], [6.346, 9.607, 21.288], [5.424, 7.671, 20.871], [2.02, 4.432, 19.461], [4.808, 8.304, 16.039], [6.91, 9.684, 23.469], [1.43, 9.808, 21.281], [4.362, 0.173, 19.433], [5.536, 2.682, 24.946], [5.491, 4.432, 22.987], [1.656, 6.189, 23.455], [2.772, 7.939, 23.171], [9.432, 9.931, 20.724], [8.021, 7.934, 23.182], [9.496, 7.935, 24.565], [5.283, 4.491, 20.785], [6.776, 4.205, 19.311], [5.492, 7.928, 22.987], [8.351, 2.682, 24.999], [9.498, 0.936, 24.564], [5.537, 6.181, 24.946], [8.154, 2.83, 19.862], [0.241, 4.438, 22.974], [5.572, 1.025, 20.802], [2.466, 9.74, 17.526], [1.296, 8.023, 19.308], [0.294, 2.688, 24.931], [2.925, 2.76, 18.509], [6.639, 2.76, 21.397], [4.24, 4.436, 24.567], [5.536, 9.685, 24.936], [2.795, 6.38, 19.62], [1.126, 6.241, 21.226], [2.775, 0.937, 23.169], [7.356, 6.048, 17.22], [4.24, 7.935, 24.567], [6.753, 6.088, 21.261], [9.292, 4.709, 19.657], [2.542, 9.786, 19.494], [2.771, 4.441, 23.171], [0.292, 6.186, 24.932], [0.17, 1.131, 20.79], [0.246, 0.942, 22.973], [4.241, 0.935, 24.566], [6.899, 9.97, 17.518], [9.018, 7.505, 19.816], [8.023, 0.935, 23.179], [7.964, 9.526, 19.218], [3.094, 2.688, 24.982], [3.094, 6.19, 24.987], [8.768, 6.026, 15.487], [3.378, 4.535, 13.064], [0.184, 1.149, 17.14], [4.05, 4.064, 17.16], [1.396, 4.902, 13.884], [8.782, 4.45, 14.066], [8.944, 1.394, 15.752], [9.463, 7.226, 13.292], [0.638, 8.705, 13.556], [1.679, 1.161, 19.249], [0.026, 9.572, 15.427], [8.376, 9.815, 15.968], [6.626, 7.927, 19.245], [3.873, 7.753, 14.151], [4.089, 1.654, 16.981], [4.887, 5.931, 19.195], [3.397, 3.138, 14.812], [7.855, 2.553, 14.2], [6.865, 6.682, 12.704], [4.769, 10.089, 17.235], [9.804, 2.312, 12.411], [10.44, 4.564, 12.379], [9.452, 2.72, 21.352], [1.972, 4.913, 15.978], [1.944, 7.734, 14.947], [9.504, 9.549, 17.868], [4.989, 6.24, 16.932], [1.051, 8.087, 16.925], [1.956, 3.682, 11.444], [0.081, 6.14, 16.49]]}, "structure_after_r2SCAN": {"cell_angstrom": [10.5, 10.5, 30.0], "elements": "O Si Si O O Si Si O O Si O O O O O O Si Si O O O O O Si O O O O O Si O O Si Si Si O O O O O Si O Si O O Si O Si O O O O O O Si Si Si O Si O Si O O O O O Si Si Si O O O O O O O Hf O O Hf Hf O Hf O Hf O O Hf O O O Hf O O Hf O Hf O O Hf O O O O Hf O O O Hf Hf O O O Hf O Hf O Hf O O O Hf O Hf O Hf O O O Hf O O Hf O O Hf O Hf O O O Hf O O Y Y Y O O O O O Y O O Y O Y O O O Y O Y O Y O Y O O Y Y O O", "tags": "011101101001001000001100111100000101100011010011010001100011010011011000122121121211212112122221111211222212211222212111211221121211122122112122111111111111111111111111111111", "positions_angstrom": [[3.617, 1.126, 7.135], [-0.005, 1.285, 11.476], [4.475, 3.178, 15.779], [8.052, 0.341, 10.049], [2.63, 7.328, 5.308], [6.827, 5.684, 11.411], [2.6, 2.311, 11.108], [6.095, 4.151, 5.545], [7.58, 9.255, 12.22], [1.507, 3.139, 5.931], [9.418, 0.23, 5.762], [2.078, 8.21, 9.842], [2.141, 4.634, 5.692], [0.182, 6.115, 5.754], [6.102, 2.793, 9.895], [10.441, 2.784, 5.599], [6.279, 2.517, 5.735], [1.749, 6.162, 6.084], [7.219, 9.412, 6.614], [8.988, 1.961, 7.685], [4.131, 2.587, 11.719], [6.611, 1.829, 12.425], [2.459, 2.173, 5.034], [8.832, 9.543, 6.715], [8.299, 5.553, 10.727], [3.279, 6.715, 11.95], [4.523, 8.549, 10.71], [2.532, 9.11, 12.362], [9.32, 8.074, 6.318], [2.61, 7.685, 8.404], [4.846, 8.746, 6.075], [6.202, 2.205, 7.334], [6.778, 5.261, 6.536], [7.831, 7.924, 13.134], [9.443, 6.507, 6.69], [10.342, 1.46, 9.845], [6.017, 3.188, 15.332], [1.699, 2.822, 7.526], [9.465, 6.393, 8.322], [7.808, 2.2, 5.284], [8.566, 9.594, 10.969], [5.883, 6.267, 10.272], [3.26, 8.761, 5.851], [8.856, 8.158, 10.262], [5.09, 1.649, 5.019], [9.194, 1.832, 6.06], [2.844, 1.684, 9.634], [3.002, 8.119, 11.194], [9.324, 9.931, 8.213], [0.214, 6.228, 10.736], [3.969, 6.852, 8.717], [2.619, 8.9, 7.329], [6.53, 4.688, 8.035], [9.94, 10.206, 11.73], [5.768, 2.758, 11.486], [3.077, 2.262, 8.162], [6.088, 8.315, 6.981], [6.265, 6.781, 6.491], [9.408, 6.619, 9.954], [1.595, 1.227, 11.826], [3.602, 1.123, 5.504], [6.084, 4.342, 11.979], [8.343, 5.433, 6.191], [1.749, 6.509, 7.692], [4.05, 5.966, 14.704], [7.515, 8.201, 14.684], [5.746, 3.326, 8.412], [9.15, 0.887, 8.914], [5.124, 7.5, 9.639], [5.972, 8.356, 8.614], [3.092, 10.142, 5.001], [4.138, 3.494, 8.262], [1.407, 3.17, 16.85], [0.148, 8.211, 22.654], [0.196, 9.962, 24.609], [9.604, 2.013, 18.682], [1.562, 9.961, 23.134], [3.656, 8.504, 19.711], [7.103, 1.265, 19.335], [6.811, 2.954, 23.153], [-0.056, 8.43, 20.565], [5.4, 1.209, 22.664], [7.618, 6.31, 18.912], [4.248, 3.038, 19.886], [9.403, 4.705, 24.245], [2.715, 6.787, 17.332], [8.255, 9.958, 24.675], [0.328, 4.593, 20.522], [1.385, 2.939, 21.056], [7.922, 4.704, 22.866], [3.912, 6.29, 21.084], [6.811, 6.455, 23.152], [2.998, 9.959, 24.669], [8.257, 6.458, 24.674], [1.562, 2.96, 23.132], [6.283, 9.87, 20.963], [5.339, 7.937, 20.555], [1.941, 4.694, 19.158], [4.749, 8.526, 15.833], [6.814, 9.956, 23.148], [1.348, 10.077, 20.975], [4.268, 0.443, 19.164], [5.441, 2.954, 24.625], [5.396, 4.704, 22.666], [1.561, 6.461, 23.134], [2.677, 8.211, 22.85], [9.353, 10.202, 20.42], [7.926, 8.206, 22.861], [9.401, 8.207, 24.244], [5.207, 4.751, 20.486], [6.692, 4.468, 19.011], [5.397, 8.2, 22.666], [8.256, 2.954, 24.678], [9.403, 1.208, 24.243], [5.442, 6.453, 24.625], [8.082, 3.093, 19.533], [0.146, 4.71, 22.653], [5.502, 1.306, 20.493], [2.377, 10.008, 17.232], [1.215, 8.285, 19.022], [0.198, 2.96, 24.61], [2.851, 3.002, 18.253], [6.568, 3.036, 21.08], [4.144, 4.708, 24.247], [5.44, 9.957, 24.616], [2.712, 6.645, 19.344], [1.039, 6.507, 20.919], [2.68, 1.208, 22.848], [7.284, 6.272, 16.964], [4.144, 8.207, 24.247], [6.677, 6.358, 20.952], [9.218, 4.973, 19.344], [2.457, 10.043, 19.194], [2.675, 4.713, 22.851], [0.197, 6.458, 24.611], [0.079, 1.396, 20.468], [0.15, 1.214, 22.653], [4.146, 1.207, 24.245], [6.84, 10.243, 17.235], [8.928, 7.773, 19.548], [7.928, 1.207, 22.858], [7.871, 9.781, 18.936], [2.999, 2.96, 24.661], [2.999, 6.461, 24.666], [8.712, 6.183, 15.288], [3.343, 4.694, 12.898], [0.173, 1.366, 16.836], [3.979, 4.318, 16.936], [1.37, 5.076, 13.708], [8.778, 4.604, 13.871], [8.903, 1.598, 15.526], [9.362, 7.394, 13.175], [0.593, 8.794, 13.369], [1.596, 1.413, 18.954], [-0.018, 9.768, 15.167], [8.335, 10.018, 15.715], [6.537, 8.179, 18.921], [3.821, 7.946, 13.986], [4.071, 1.906, 16.775], [4.808, 6.179, 18.929], [3.406, 3.314, 14.59], [7.796, 2.744, 14.039], [6.821, 6.735, 12.651], [4.71, 10.319, 16.985], [9.718, 2.405, 12.3], [10.415, 4.646, 12.255], [9.366, 2.981, 21.028], [1.914, 5.185, 15.788], [1.883, 7.84, 14.761], [9.437, 9.766, 17.604], [4.958, 6.466, 16.701], [0.962, 8.316, 16.696], [1.907, 3.735, 11.323], [0.004, 6.358, 16.304]]}, "run_times": ["melt and quench of 2 cells with the learned potential PET-MAD, 64 runs (174 atoms): 2,222 to 5,512 s each on 4 vCPUs (AMD EPYC, Intel Xeon).", "r²SCAN relaxation, 128 runs (174 atoms): 111 to 937 s each on 16 vCPUs (AMD EPYC, Intel Xeon).", "HSE06 single point, 4 runs (174 atoms): 446 to 554 s each on 16 vCPUs (AMD EPYC)."]}